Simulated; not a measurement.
{"formula": "Sr2Ir4AlSi3", "space_group": "P-4m2", "property": "surface energy and work function", "of": {"face": "(1 0 1)", "terminations": ["2 Sr, with IrSi at 0.96 Å beneath it as cut", "IrAl, with IrSi at 0.49 Å beneath it as cut"]}, "method": {"name": "r²SCAN on a slab", "program": "dft", "known_error": "In our r²SCAN tests, work functions were 0.2 eV too low on average and up to 0.7 (37 faces of 16 crystals), and five elements' mean surface energies within 21% of measurement; compounds' are untested."}, "notes": ["The surface stress is rough: in our test on one face of a metal, it went from 0.8 to 1.9 N/m with the mesh and the thickness.", "The cut breaks 17.3 Sr–Ir (3.19 to 3.29 Å), 10.8 Sr–Si (3.22 to 3.31 Å), 6.5 Ir–Si (2.42 to 2.48 Å), 6.5 Sr–Al (3.31 Å), 4.3 Ir–Ir (2.95 Å) and 2.2 Ir–Al (2.48 Å) bonds per nm², besides 4.3 Al–Si (2.95 Å) contacts, for the two new faces together.", "The slab's two sides differ, so its energy and stress are their means, and any pair of numbers is in the order of the terminations.", "The slab is bare and stoichiometric. A learned potential (PET-OMat) chose its cut and starting positions, from which r²SCAN relaxed it, with its middle held. A reconstruction may have been missed, and no other thickness was tried.", "The values leave out spin–orbit coupling."], "structure": {"cell": {"a": 4.166, "c": 10.254}, "sites": [["Sr", "2g", 0, 0.5, 0.2486], ["Ir", "1a", 0, 0, 0], ["Ir", "1b", 0.5, 0.5, 0], ["Ir", "2g", 0, 0.5, 0.6318], ["Al", "1c", 0.5, 0.5, 0.5], ["Si", "1d", 0, 0, 0.5], ["Si", "2g", 0, 0.5, 0.8791]], "relaxed_in": "r²SCAN", "starting_structure": "a calculated one from the Alexandria database", "slab": {"atoms": 30, "thickness_A": 11.6, "surface_cell": {"a": 4.17, "b": 11.07, "gamma": 90.0}}}, "values": {"mean_surface_energy_J_per_m2": 1.53, "work_function_eV": [1.89, 4.75], "mean_tensile_surface_stress_averaged_over_directions_N_per_m": 2.0, "outer_atoms_move_out_from_slab_middle_A": [{"Sr": 0.01}, {"Al": -0.04, "Ir": -0.3}]}, "ground_state": {"method": "r²SCAN", "program": "dft", "energy_above_hull_meV_per_atom": 41, "magnetic_order": "none"}, "notes_on_the_results": {"notes": ["Another cut of this face gives 1.49 J/m², as the mean of its two sides."]}, "run_times": {"this_property": ["The learned potential PET-OMat, first guess at the structure, which DFT may not use (10 atoms): 10 s on 4 vCPUs (AMD EPYC).", "The learned potential PET-OMat, screening and relaxations of candidate slabs, 3 runs (at most 112 atoms): from 39 s (1 face) to 4.4 min (13 faces) on 16 vCPUs (AMD EPYC), summing to 6.6 min.", "r²SCAN relaxation in a fixed cell, 5 runs (cell with vacuum, 5 steps): from 23 s (20 atoms, 81 k-points) to 1.9 min (30 atoms, 36 k-points) on 16 vCPUs, summing to 5.6 min.", "r²SCAN single point, 9 runs: from 13 s (10 atoms, 1,183 k-points) to 2.1 min (40 atoms, 100 k-points, cell with vacuum) on 16 vCPUs, summing to 8.4 min.", "Together these used 5.5 vCPU-hours.", "These runs were for 5 cuts of its faces together."]}}